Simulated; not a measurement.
{"formula": "Y6NiAl2", "space_group": "P-62m", "property": "electric field gradients and quadrupole couplings", "method": {"name": "r²SCAN", "program": "our DFT code", "known_error": "In our tests on 74 crystals, none a known magnet or with a U, 83 quadrupole couplings lay typically 10% from the measured ones, but small ones can be far off, and in four salts with nearly degenerate d orbitals Fe's Mössbauer splittings were mostly 1.6 to 3 times too large."}, "notes": ["The gradients are for atoms at rest. Vzz is the tensor's principal value of largest size. A coupling is the size of eQVzz/h, for the isotope's tabulated quadrupole moment Q (Stone, IAEA, INDC(NDS)-0833, 2021). A site's number counts its element's sites in the structure's order.", "The gradient at Ni is less sure than the known error says. In our repeats of gradients over 0.3 × 10²¹ V/m² that passed our other checks, our DFT code's and VASP's sizes differed by over a quarter at 17 of 48 sites of Ni and 12 of 44 of Ir, against 4% of all others.", "The gradients are those of the magnetic state, whose order, uneven filling of the orbitals or slight distortion can give a site a gradient or an asymmetry that the structure's symmetry forbids. Where it makes a site's atoms differ, the largest is given. An NQR line leaves out the hyperfine field of that order, which would split it.", "The remaining notes are on the crystal's structure and ground state.", "r²SCAN can give a metal moments that are too large, or that the real one lacks, and can choose the wrong order."], "caution": "Some of these results are doubtful; see the notes after them.", "values": {"sites": {"Y1": {"Vzz_1e21_V_per_m2": -4.64, "asymmetry": 0.44}, "Y2": {"Vzz_1e21_V_per_m2": -1.86, "asymmetry": 0.25}, "Ni": {"Vzz_1e21_V_per_m2": 7.61, "asymmetry": 0.0, "isotope": "61Ni", "quadrupole_coupling_size_MHz": 29.8, "highest_NQR_line_MHz": 14.9}, "Al": {"Vzz_1e21_V_per_m2": 3.32, "asymmetry": 0.0, "Vzz_axis": "along c", "isotope": "27Al", "quadrupole_coupling_size_MHz": 11.8, "highest_NQR_line_MHz": 3.54}}}, "structure": {"cell": {"a": 8.575, "c": 3.758}, "sites": [["Y", "3f", 0.4061, 0, 0], ["Y", "3g", 0.758, 0, 0.5], ["Ni", "1a", 0, 0, 0], ["Al", "2d", "1/3", "2/3", 0.5]], "relaxed_in": "r²SCAN", "starting_structure": "a calculated one from the Alexandria database"}, "ground_state": {"method": "r²SCAN", "program": "our DFT code", "energy_above_hull_meV_per_atom": 31, "magnetic_order": "ferromagnetic"}, "notes_on_the_results": {"notes": ["By Löwdin's projections, Al's p orbital along the axis of Vzz holds 0.71 electrons, and the two across it 0.97 each on average. These counts move charge from anions to cations, so they compare only between sites with like neighbours, and to about 0.03 electron. In our tests such counts followed large changes of a gradient, but not always those of about 10%.", "At Y1, Y2 and Ni, a coarser mesh of k-points may change the gradient by up to a quarter, or by 0.04 × 10²¹ V/m² where it is small."]}, "run_times": {"this_property": ["Our DFT code, r²SCAN single point with electric field gradients, 2 runs (9 atoms, spin-polarised): 81 s (1,088 k-points) and 1.8 min (2,200 k-points) on 16 vCPUs (AMD EPYC).", "Our DFT code, r²SCAN single point (9 atoms, 468 k-points, spin-polarised): 2.4 min on 4 vCPUs (AMD EPYC).", "Together these used 60 vCPU-minutes."]}}